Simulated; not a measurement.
{"formula": "Ba2CeTcO6", "space_group": "Fm-3m", "property": "magnetic ordering temperature, exchange couplings and magnons", "method": {"name": "r²SCAN linear response, with a classical Monte Carlo", "program": "The DFT code and UppASD 6.0.2", "known_error": "On insulators it came within a fifth of the measured ordering temperature for 10 of 16 in our first test, but within a quarter for only 3 of 11 in a second, where it gave 0.5 to 5 times the measured one."}, "notes": ["These values belong to the calculated collinear order, which may well not be the real one, and another order would have others.", "The spins are turned slightly, with all the electrons free to relax, and the energy is mapped on E = −Σ J e·e over pairs of unit vectors, so a positive J favours parallel spins.", "The response is on a k-mesh of 108 points, with 212 empty bands and a smearing of 0.05 eV.", "The model leaves out anisotropy, which can hold a collinear order against a small gain.", "The Curie–Weiss temperature is much rougher than an ordering temperature, and can have the wrong sign where couplings compete.", "A coupling's neighbours are the number of such pairs that an atom of its first site has, on average.", "With the same couplings, quantum spins S would have mean-field and Curie–Weiss temperatures (S + 1)/S times as large as these classical ones.", "The remaining notes are on the crystal's structure and ground state.", "r²SCAN can choose the wrong magnetic order, or give one to a crystal that really has none."], "caution": "Some of these results are doubtful; see the notes after them.", "structure": {"cell": {"a": 8.473}, "sites": [["Ba", "8c", 0.25, 0.25, 0.25], ["Ce", "4a", 0, 0, 0], ["Tc", "4b", 0.5, 0.5, 0.5], ["O", "24e", 0.2628, 0, 0]], "relaxed_in": "r²SCAN", "starting_structure": "a calculated one from the Alexandria database"}, "values": {"neel_temperature_K": null, "mean_field_temperature_K": null, "curie_weiss_temperature_K": -222, "model_keeps_the_order": false, "magnon_bandwidth_meV": null, "mean_spins_with_what_they_induce_μB": {"Tc": 2.94}, "chief_couplings": [{"pair": "Tc–Tc", "distance_Å": 5.99, "neighbours": 4, "spins": "parallel", "J_meV": -6.31}, {"pair": "Tc–Tc", "distance_Å": 5.99, "neighbours": 8, "spins": "opposed", "J_meV": -4.41}, {"pair": "Tc–Tc", "distance_Å": 8.47, "neighbours": 6, "spins": "parallel", "J_meV": 0.65}, {"pair": "Tc–Tc", "distance_Å": 10.38, "neighbours": 24, "spins": "67% opposed", "J_meV": -0.04}]}, "ground_state": {"method": "r²SCAN", "program": "dft", "energy_above_hull_meV_per_atom": 0, "magnetic_order": "antiferromagnetic"}, "notes_on_the_results": {"notes": ["In this calculation it is an insulator.", "All of one atom's couplings add up to: Tc +13.9 meV. In such a sum each counts as positive where it favours this order. The model fades them out between 7 and 14 Å, and each sum is of the faded ones, though the chief couplings are given whole. Pairs that the crystal's symmetry relates have different couplings in this order, which no Heisenberg model on a rigid lattice would give. The couplings are therefore averaged, and then add up to: Tc +24.0 meV. In the model, parallel spins lie 41 meV per spin above this order, with the structure held.", "In the model this order is stable against every small turn, so no spiral, canting or other order lies lower. That is for the averaged couplings. With those that were calculated, a small turn lowers this order's energy markedly, so a canted state or another order may lie lower.", "In a classical Monte Carlo (UppASD) it orders at 44 K, against 93 K in mean field. Couplings that oppose this order cancel 46% of those that favour it. The Monte Carlo's figure is sensitive to errors in that share.", "Magnons, by UppASD's linear spin-wave theory without anisotropy: their band is 29 meV wide, and long waves travel at 19 km/s in the fastest direction and 6.6 in the slowest.", "Since the couplings that were calculated leave this order far from stable, neither its ordering temperatures nor its magnons count as values.", "In our tests this response put near neighbours' couplings up to about 4 meV too far in favour of the order that it started from. With couplings as weak as these, that can decide whether the order is stable, and raise its temperature and its magnons' energies and speeds.", "The remaining notes are on the crystal's structure and ground state.", "Without a U, the gap in r²SCAN of a compound with moments on an open d shell can be several times too narrow."]}, "run_times": {"this_property": ["r²SCAN single point (20 atoms, 64 k-points, spin-polarised, light settings): 30 s on 4 vCPUs (Intel Xeon).", "r²SCAN single point with exchange couplings (20 atoms, 108 k-points, spin-polarised): 5.8 min on 16 vCPUs (Intel Xeon).", "UppASD, classical Heisenberg Monte Carlo temperature scan with the model's ground state and spin waves (2 spins and 78 couplings per cell, supercells of some thousands of spins): 32 s on 16 vCPUs (Intel Xeon).", "Together these used 1.7 vCPU-hours."]}}